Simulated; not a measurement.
{"formula": "Sr7CaRh2O12", "space_group": "R32", "property": "lattice thermal conductivity", "of": {"temperature_K": 300}, "method": {"name": "the phonons' Boltzmann equation with three-phonon, four-phonon and isotope scattering but none by spins, and wave-like tunnelling between branches, on forces from r²SCAN", "program": "The DFT code, phono3py 4.13 and FourPhonon 1.3, with our own scripts for the force constants", "known_error": "Our test against measurement left out runs that failed such a check."}, "notes": ["Sr and Ca are ordered here on sites with like surroundings, over which a real sample may mix them at random. The conductivity is the ordered model's. Scattering by disorder is left out, so the disordered alloy's may be several times lower, above all where it mixes unlike masses.", "An element's sites are numbered in the order in which the structure lists them.", "Wavevectors q are in the reciprocal axes of the conventional cell.", "The remaining notes are on the crystal's structure and ground state.", "r²SCAN can choose the wrong magnetic order, or give one to a crystal that really has none."], "caution": "Some of these results are doubtful; see the notes after them.", "values": {"conductivity_W_per_m_K": null}, "structure": {"cell": {"a": 9.723, "c": 11.646}, "sites": [["Sr", "3a", 0, 0, 0], ["Sr", "9d", 0.3672, 0, 0], ["Sr", "9e", 0.635, 0, 0.5], ["Ca", "3b", 0, 0, 0.5], ["Rh", "6c", 0, 0, 0.2536], ["O", "18f", 0.0252, 0.1828, 0.1523], ["O", "18f", 0.025, 0.8445, 0.6436]], "relaxed_in": "r²SCAN", "starting_structure": "a guess, made by putting other elements into another crystal's structure, and relaxing or resizing it with learned potentials"}, "ground_state": {"method": "r²SCAN", "program": "dft", "energy_above_hull_meV_per_atom": 2, "magnetic_order": "ferromagnetic"}, "notes_on_the_results": {"notes": ["The conductivity isn't settled, since the fitted force constants miss the cubic forces by 38.7%, where the limit is 25%. That is a failure of the fit, which in a magnet or a metal can come of the electrons changing their state as the atoms move.", "The solution itself came to 3.69 W/(m K), as a mean over directions. That and the figures below may be far off, and count as no values. The force constants were fitted to the forces in 64 randomly displaced supercells, without the long-range forces of Born charges, for which the crystal's gap in r²SCAN is too narrow.", "By direction, the solution came to 3.21 W/(m K) in the plane of a and b, and 4.66 along c.", "The forces are those of the ferromagnetic state that was calculated, at 0 K. Its spins then have less symmetry than the crystal, so the fit averages the force constants over their domains, and misses the harmonic forces by 7.2%. Heat that the spins carry is left out, and so is their scattering of phonons. That scattering would lower the lattice's part, above all where the spins are disordered. In our test at 300 K, MnF₂, MnO and MnTe, and NiO and Fe₂O₃ with a U, came out at 0.7 to 1.4 times their measured conductivities, but Cr₂O₃ at 3.4 times.", "The heat capacity is 2.43 MJ/(m³ K). In displacements as large as classical thermal motion's, the cubic forces are 15% of the harmonic ones. The strongest bonds set that figure, which says little of a loosely held atom. Over all the modes, most of which carry little heat, the phonons' widths are on average 2.2% of their frequencies. Four-phonon collisions make 2% of the scattering of those that carry the heat.", "Half of the heat is carried by phonons below 60 cm⁻¹, and nine tenths below 160, in a spectrum that reaches 568. Half is carried by free paths of over 23 nm, in modes that hold 0.87% of the heat capacity. Half is carried by phonons that are faster than 2.9 km/s, and half by those that live longer than 6.5 ps. These medians follow whichever modes still carry the heat, so more scattering can raise them.", "By frequency, in steps of 25 cm⁻¹ from zero, the shares of the heat are 9, 28, 24, 18, 6, 4, 2, 2, 0 and 1%, with 5% above 250. By branch, counted from the lowest at each wavevector, the first 6 carry 20, 25, 28, 4, 3 and 1%, and the other 60 together 18%.", "These are the 8 modes with the largest shares of the heat on this mesh of 375 wavevectors, each with its number of equivalent wavevectors, its frequency, speed and lifetime, and their joint share: branch 3 at q = (1/5, 0, 0), ×6, 41 cm⁻¹, 5.1 km/s, 17 ps, 5.5%; branch 3 at q = (0, 0, 1/5), ×2, 37 cm⁻¹, 6.3 km/s, 42 ps, 5.1%; branch 3 at q = (1/5, 0, 1/5), ×6, 54 cm⁻¹, 5.3 km/s, 11 ps, 3.2%; branch 3 at q = (0, 1/5, 1/5), ×6, 55 cm⁻¹, 5.3 km/s, 11 ps, 3.1%; branch 2 at q = (1/5, 0, 0), ×6, 24 cm⁻¹, 3.0 km/s, 26 ps, 3.0%; branch 1 at q = (1/5, 0, 0), ×6, 20 cm⁻¹, 2.8 km/s, 30 ps, 2.9%; branch 2 at q = (1/5, 0, 1/5), ×6, 31 cm⁻¹, 3.1 km/s, 24 ps, 2.4%; branch 2 at q = (0, 1/5, 1/5), ×6, 30 cm⁻¹, 3.1 km/s, 23 ps, 2.2%. The modes nearest Γ also stand for the longer waves that the mesh misses, so their shares, and those of the lowest frequencies, depend on the mesh.", "It would be 2% higher without four-phonon scattering, the same with one isotope of each element, and the same by relaxation times. Tunnelling between modes gives 13% of it, or 0.47 W/(m K), which is left out of the shares of the heat above. Our own correction for the longest sound waves, which phono3py's mesh samples poorly, gives 12% of the conductivity. In grains of 100 nm, whose walls scatter every phonon, it is 2.84 W/(m K), or 77% as much. That includes 0.47 W/(m K) of tunnelling, which was calculated again with the walls' scattering added to the modes' widths. Of the heat in those grains, tunnelling aside, half is carried below 75 cm⁻¹ and nine tenths below 192, and the lowest three branches carry 66%. With tunnelling, the conductivity within such a grain is 2.52 W/(m K) along a, 2.52 along b and 3.48 along c. Tunnelling isn't calculated again for the mean values without four-phonon scattering and with one isotope of each element, but is held at 0.47 W/(m K).", "By the fitted force constants, the lowest optical mode at Γ is 91 cm⁻¹, with 75% of its kinetic energy on Sr (34% on Sr2 and 30% on Sr1), 14% on O and 10% on Ca; and the lowest mode of the waves that double the cell, at q = (1/2, 0, 1/2), is 63 cm⁻¹, moving the atoms mostly perpendicular to c, with 73% of its kinetic energy on Sr (28% on Sr2 and 23% on Sr3), 14% on O (12% on O1) and 13% on Rh. A mode can be low because its atoms are heavy, so these shares needn't show which atom is held most loosely.", "A separate calculation of its harmonic spectrum, by frozen waves, found no imaginary mode at its own wavevectors.", "The remaining notes are on the crystal's structure and ground state.", "A distortion to a lower symmetry strains the crystal by up to 0.8% and shifts atoms by up to 0.04 Å, which is averaged out in the structure that is given.", "Without a U, the gap in r²SCAN of a compound with moments on an open d shell can be several times too narrow.", "The ground state leaves out spin–orbit coupling, which is strong on Rh, and can change or remove the moments, and with them the order and any gap."]}, "run_times": {"this_property": ["Drawing of randomly displaced supercells: 3 s on 4 vCPUs (AMD EPYC).", "r²SCAN single point, 68 runs (spin-polarised): from 72 s (66 atoms, 18 k-points) to 12 min (110 atoms, 36 k-points) on 16 vCPUs (AMD EPYC), summing to 4.2 h.", "phono3py and FourPhonon, phonon Boltzmann transport with three-phonon scattering and randomly sampled four-phonon processes, after a fit of force constants to given forces (22 atoms, 375 three-phonon q-points): 5.6 min on 16 vCPUs (AMD EPYC).", "Together these used 69 vCPU-hours."]}}